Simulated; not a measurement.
{"formula": "ZrIrGa", "space_group": "Pnma", "property": "orbital make-up of the electronic states", "method": {"name": "r²SCAN, with Löwdin's projections of the states", "program": "our DFT code", "known_error": "In our tests on 61 crystals, our DFT code and VASP agreed within 0.05 eV on a centre and 1 point on a share nine times in ten, but another choice of orbitals often changes a share by 10 to 60% of itself, and typically moves a centre by 0.1 eV, or by 0.3 for an early metal's d and 0.7 for a metal's p."}, "notes": ["Our DFT code projects the states on free atoms' orbitals, made orthogonal by Löwdin's method, and our own script averages over energy, so counts and shares are approximate.", "A shell's centre is the mean energy of the middle 80% of its filled states, over all its element's atoms, and its marks are the means around their 10% and 90% points. Its count includes its share of the bonds, so a formally empty shell has one too.", "Energies are from the Fermi level, and states are counted down to −12 eV, or −17 for Zr 4d, Ga 4s and Ga 4p. A shell may have gaps between its marks, so its centre is a mean and needn't be a level. Weight in a distant band can pull a mark far out, and the centre too.", "Densities of states are of both spins, and are converged to about 5%, except beside narrow peaks and in dips. Those at the Fermi level are averaged over about 0.1 eV, so beside a steep edge they take in its tail.", "The rest of the states lies in shells that aren't named, such as most elements' outer s, or in no orbital, as between the atoms. Most metals' empty p shells aren't projected on, so their neighbours' counts and shares take in part of that weight.", "These states are calculated without spin–orbit coupling, which would split Ir 5d."], "structure": {"cell": {"a": 6.463, "b": 4.29, "c": 7.459}, "sites": [["Zr", "4c", 0.0133, 0.25, 0.187], ["Ir", "4c", 0.2527, 0.25, 0.8981], ["Ga", "4c", 0.1539, 0.25, 0.5695]], "relaxed_in": "r²SCAN", "starting_structure": "a calculated one from the Alexandria database"}, "values": {"filled_shells": {"Zr 4d": {"electrons_per_atom": 2.9, "centre_eV": -2.79, "lower_mark_eV": -5.9, "upper_mark_eV": -0.5}, "Ir 5d": {"electrons_per_atom": 8.0, "centre_eV": -3.19, "lower_mark_eV": -4.8, "upper_mark_eV": -1.7}, "Ga 4s": {"electrons_per_atom": 1.1, "centre_eV": -7.38, "lower_mark_eV": -9.3, "upper_mark_eV": -2.7}, "Ga 4p": {"electrons_per_atom": 2.3, "centre_eV": -3.54, "lower_mark_eV": -6.6, "upper_mark_eV": -0.7}}, "states_at_the_fermi_level_per_eV_per_atom": 0.49, "mean_states_per_eV_per_atom_in_ranges_from_the_fermi_level": {"−1.5 to 0 eV": 0.51, "−0.3 to 0 eV": 0.46, "0 to 0.3 eV": 0.57, "0 to 1.5 eV": 0.54}, "shares_at_the_fermi_level_percent": {"Zr 4d": 45, "Ga 4p": 22, "Ir 5d": 21, "Ga 4s": 2, "the rest": 10}, "states_at_the_fermi_level_per_eV_per_atom_of_its_element": {"Zr 4d": 0.66, "Ir 5d": 0.32, "Ga 4s": 0.028, "Ga 4p": 0.33}}, "ground_state": {"method": "r²SCAN", "program": "our DFT code", "energy_above_hull_meV_per_atom": 21, "magnetic_order": "none"}, "notes_on_the_results": {"notes": ["Within 1.5 eV of the Fermi level the density of states, per eV and atom and averaged over about 0.1 eV, is highest (0.67) at +0.35 eV. Within 1.5 eV of the Fermi level it is lowest (0.43) at −0.45 eV.", "The remaining notes are on the crystal's structure and ground state.", "The crystal lies 21 meV per atom above another structure of this formula, one built by analogy with a form of ZrRhGa, in space group P-62m."]}, "run_times": {"this_property": ["Our DFT code, r²SCAN single point with density of states (12 atoms, 240 k-points, 1,350-point k-mesh for the density of states): 44 s on 16 vCPUs (Intel Xeon)."]}}